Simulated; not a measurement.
{"formula": "KGa2PaBr8", "space_group": "P2/m", "property": "band gap", "method": {"name": "HSE06, without phonons or spin–orbit coupling, but for the values that name the coupling", "program": "dft", "known_error": "In our three tests on gaps that end in an empty f level, HSE06 without spin–orbit coupling lay 0 to 1.1 eV above the measured optical gap."}, "notes": ["The change that spin–orbit coupling makes to the gap is from HSE06 made self-consistent with it.", "Coordinates of k are in the reciprocal axes of the conventional cell.", "The remaining notes are on the crystal's structure and ground state.", "Few compounds of Pa have been made, so a missing competing phase is likelier than usual."], "values": {"band_gap_eV": 1.65, "gap_type": "direct", "valence_top_at": "zone-boundary point k = (0.5, 0, 0)", "conduction_bottom_at": "zone-boundary point k = (0.5, 0, 0)", "least_direct_gap_eV": 1.65, "band_gap_with_spin_orbit_eV": 1.45, "gap_type_with_spin_orbit": "indirect, but nearly direct", "least_direct_gap_with_spin_orbit_eV": 1.47}, "structure": {"cell": {"a": 6.871, "b": 9.08, "c": 7.078, "beta": 91.12}, "sites": [["K", "1a", 0, 0, 0], ["Ga", "2l", 0.5, 0.2213, 0.5], ["Pa", "1b", 0, 0.5, 0], ["Br", "2m", 0.2594, 0, 0.3761], ["Br", "2n", 0.2051, 0.5, 0.3265], ["Br", "4o", 0.2438, 0.2882, 0.8657]], "relaxed_in": "r²SCAN+rVV10", "starting_structure": "a calculated one from the Alexandria database"}, "ground_state": {"method": "r²SCAN+rVV10", "program": "dft", "energy_above_hull_meV_per_atom": 120, "band_gap_eV": 0.74, "band_gap_with_spin_orbit_eV": 0.6, "magnetic_order": "none"}, "notes_on_the_results": {"notes": ["The conduction bands are as low at the zone-boundary point k = (0.5, 0.5, −0.5), to within 0.01 eV.", "The coupling changes the ground state's gap by at most a third, and on average narrows its direct gaps by under a third of the least one, so the bands are taken not to be inverted by it."]}, "run_times": {"this_property": ["HSE06 single point (12 atoms, 32 k-points): 66 s on 32 vCPUs (AMD EPYC).", "HSE06 single point with band energies, 2 runs (12 atoms): 85 s (8 k-points, bands at 4 k-points) and 2.3 min (3×3×3 k-mesh, bands at 7 k-points) on 16 vCPUs (Intel Xeon).", "HSE06+SOC single point with band energies (12 atoms, 3×3×3 k-mesh, bands at 3 k-points): 14 min on 32 vCPUs (Intel Xeon).", "Together these used 9.0 vCPU-hours."]}}